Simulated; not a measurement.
{"series": "Ions by the loss of F from PHₙF, in the gas", "what_changes": "the number of H ligands, n", "about": "These values are gathered from the members' own records, and the series may have further members that aren't given here. A pair of members is compared in the methods that have both. The methods disagree on it if two put it in opposite orders, each by more than any stated margin, and it's otherwise too close to tell if one is within that margin. Signs are counted likewise. A percentage is null where the mean size is within the margin. Agreement between methods doesn't show that they're right.", "quantities": [{"quantity": "the threshold at 0 K of dissociative attachment, with the electron on what is lost, in eV", "methods_and_checks": ["A threshold is the least energy that an electron has to bring for the parts at rest, with no barrier or resonance calculated, and a negative one means that the step gives out energy. Single points in PySCF, in a triple-zeta basis with diffuse functions (quadruple zeta for CCSD(T)), on ωB97X-D3(BJ) structures, with a shared spin–orbit shift and, unless the value is vertical, zero-point energy. A member may never have been made. Each ion has the lowest form that any start reached. Other isomers weren't searched for, and may lie lower. Thresholds of attachment aren't checked against measurements."], "members": [{"member": "e⁻ + PHF → PH + F⁻", "ωB97M-V": 1.44, "PBE0-D3(BJ)": 1.39, "r²SCAN-D4": 1.39, "B2GP-PLYP-D3(BJ)": 1.28, "CCSD(T)": 1.29}, {"member": "e⁻ + PH2F → PH2 + F⁻", "ωB97M-V": 1.46, "PBE0-D3(BJ)": 1.36, "r²SCAN-D4": 1.32, "B2GP-PLYP-D3(BJ)": 1.31, "CCSD(T)": 1.36}], "agreement": {"margin": 0.05, "all methods": {"on_each_member's_sign": {"agree": 2, "disagree": 0}, "on_each_pair's_order": {"agree": 0, "disagree": 1}}, "PBE0-D3(BJ) against ωB97M-V": {"on_each_member's_sign": {"agree": 2, "disagree": 0}, "on_each_pair's_order": {"agree": 0, "disagree": 0, "too_close_to_tell": 1}, "mean_difference": -0.075, "mean_absolute_difference_as_percent_of_the_mean_size": 5.2, "mean_absolute_difference_in_changes_between_members_as_percent_of_their_mean_size": null}, "r²SCAN-D4 against ωB97M-V": {"on_each_member's_sign": {"agree": 2, "disagree": 0}, "on_each_pair's_order": {"agree": 0, "disagree": 0, "too_close_to_tell": 1}, "mean_difference": -0.095, "mean_absolute_difference_as_percent_of_the_mean_size": 6.6, "mean_absolute_difference_in_changes_between_members_as_percent_of_their_mean_size": null}, "B2GP-PLYP-D3(BJ) against ωB97M-V": {"on_each_member's_sign": {"agree": 2, "disagree": 0}, "on_each_pair's_order": {"agree": 0, "disagree": 0, "too_close_to_tell": 1}, "mean_difference": -0.155, "mean_absolute_difference_as_percent_of_the_mean_size": 10.7, "mean_absolute_difference_in_changes_between_members_as_percent_of_their_mean_size": null}, "CCSD(T) against ωB97M-V": {"on_each_member's_sign": {"agree": 2, "disagree": 0}, "on_each_pair's_order": {"agree": 0, "disagree": 0, "too_close_to_tell": 1}, "mean_difference": -0.125, "mean_absolute_difference_as_percent_of_the_mean_size": 8.6, "mean_absolute_difference_in_changes_between_members_as_percent_of_their_mean_size": null}}}, {"quantity": "the threshold at 0 K of dissociative ionisation, in eV", "methods_and_checks": ["A threshold is the least energy that an electron has to bring for the parts at rest, with no barrier or resonance calculated, and a negative one means that the step gives out energy. Single points in PySCF, in a triple-zeta basis with diffuse functions (quadruple zeta for CCSD(T)), on ωB97X-D3(BJ) structures, with a shared spin–orbit shift and, unless the value is vertical, zero-point energy. A member may never have been made. Each ion has the lowest form that any start reached. Other isomers weren't searched for, and may lie lower. The check that follows covers only the members that are marked as within it. On 16 measured thresholds of dissociative ionisation (of halomethanes, three hydrides and three carbonyls), ωB97M-V is off by a mean of 0.25 eV (2.1%), which passes the limit of 3% that was set beforehand, as do its trends."], "members": [{"member": "e⁻ + PHF → PH⁺ + F + 2 e⁻", "ωB97M-V": 14.74, "PBE0-D3(BJ)": 14.86, "r²SCAN-D4": 15.06, "B2GP-PLYP-D3(BJ)": 14.7, "CCSD(T)": 14.76}, {"member": "e⁻ + PH2F → PH2⁺ + F + 2 e⁻", "ωB97M-V": 14.47, "PBE0-D3(BJ)": 14.58, "r²SCAN-D4": 14.76, "B2GP-PLYP-D3(BJ)": 14.46, "CCSD(T)": 14.5}], "agreement": {"margin": 0.05, "all methods": {"on_each_member's_sign": {"agree": 2, "disagree": 0}, "on_each_pair's_order": {"agree": 1, "disagree": 0}}, "PBE0-D3(BJ) against ωB97M-V": {"on_each_member's_sign": {"agree": 2, "disagree": 0}, "on_each_pair's_order": {"agree": 1, "disagree": 0}, "mean_difference": 0.115, "mean_absolute_difference_as_percent_of_the_mean_size": 0.8, "mean_absolute_difference_in_changes_between_members_as_percent_of_their_mean_size": 3.7}, "r²SCAN-D4 against ωB97M-V": {"on_each_member's_sign": {"agree": 2, "disagree": 0}, "on_each_pair's_order": {"agree": 1, "disagree": 0}, "mean_difference": 0.305, "mean_absolute_difference_as_percent_of_the_mean_size": 2.1, "mean_absolute_difference_in_changes_between_members_as_percent_of_their_mean_size": 11.1}, "B2GP-PLYP-D3(BJ) against ωB97M-V": {"on_each_member's_sign": {"agree": 2, "disagree": 0}, "on_each_pair's_order": {"agree": 1, "disagree": 0}, "mean_difference": -0.025, "mean_absolute_difference_as_percent_of_the_mean_size": 0.2, "mean_absolute_difference_in_changes_between_members_as_percent_of_their_mean_size": 11.1}, "CCSD(T) against ωB97M-V": {"on_each_member's_sign": {"agree": 2, "disagree": 0}, "on_each_pair's_order": {"agree": 1, "disagree": 0}, "mean_difference": 0.025, "mean_absolute_difference_as_percent_of_the_mean_size": 0.2, "mean_absolute_difference_in_changes_between_members_as_percent_of_their_mean_size": 3.7}}}, {"quantity": "the threshold at 0 K of dissociative attachment, with the electron on what remains, in eV", "methods_and_checks": ["A threshold is the least energy that an electron has to bring for the parts at rest, with no barrier or resonance calculated, and a negative one means that the step gives out energy. Single points in PySCF, in a triple-zeta basis with diffuse functions (quadruple zeta for CCSD(T)), on ωB97X-D3(BJ) structures, with a shared spin–orbit shift and, unless the value is vertical, zero-point energy. A member may never have been made. Each ion has the lowest form that any start reached. Other isomers weren't searched for, and may lie lower. Thresholds of attachment aren't checked against measurements."], "members": [{"member": "e⁻ + PHF → PH⁻ + F", "ωB97M-V": 3.75, "PBE0-D3(BJ)": 3.65, "r²SCAN-D4": 3.7, "B2GP-PLYP-D3(BJ)": 3.74, "CCSD(T)": 3.67}, {"member": "e⁻ + PH2F → PH2⁻ + F", "ωB97M-V": 3.57, "PBE0-D3(BJ)": 3.44, "r²SCAN-D4": 3.48, "B2GP-PLYP-D3(BJ)": 3.56, "CCSD(T)": 3.49}], "agreement": {"margin": 0.05, "all methods": {"on_each_member's_sign": {"agree": 2, "disagree": 0}, "on_each_pair's_order": {"agree": 1, "disagree": 0}}, "PBE0-D3(BJ) against ωB97M-V": {"on_each_member's_sign": {"agree": 2, "disagree": 0}, "on_each_pair's_order": {"agree": 1, "disagree": 0}, "mean_difference": -0.115, "mean_absolute_difference_as_percent_of_the_mean_size": 3.1, "mean_absolute_difference_in_changes_between_members_as_percent_of_their_mean_size": 16.7}, "r²SCAN-D4 against ωB97M-V": {"on_each_member's_sign": {"agree": 2, "disagree": 0}, "on_each_pair's_order": {"agree": 1, "disagree": 0}, "mean_difference": -0.07, "mean_absolute_difference_as_percent_of_the_mean_size": 1.9, "mean_absolute_difference_in_changes_between_members_as_percent_of_their_mean_size": 22.2}, "B2GP-PLYP-D3(BJ) against ωB97M-V": {"on_each_member's_sign": {"agree": 2, "disagree": 0}, "on_each_pair's_order": {"agree": 1, "disagree": 0}, "mean_difference": -0.01, "mean_absolute_difference_as_percent_of_the_mean_size": 0.3, "mean_absolute_difference_in_changes_between_members_as_percent_of_their_mean_size": 0.0}, "CCSD(T) against ωB97M-V": {"on_each_member's_sign": {"agree": 2, "disagree": 0}, "on_each_pair's_order": {"agree": 1, "disagree": 0}, "mean_difference": -0.08, "mean_absolute_difference_as_percent_of_the_mean_size": 2.2, "mean_absolute_difference_in_changes_between_members_as_percent_of_their_mean_size": 0.0}}}]}